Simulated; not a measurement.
{"kind": "a ferroelectric domain wall in a random alloy", "material": "Al₀.₈₃₃Ga₀.₁₆₇N", "phase": "wurtzite (P6₃mc), whose non-polar parent has flat hexagonal layers. That phase is assumed, and needn't be the stable one, nor switch in practice", "condition": "on its own relaxed lattice", "wall": "180° wall on (10-10), the zigzag inversion boundary IDB*", "method": "Plane-wave PAW DFT at 0 K, with no applied field and no zero-point energy, in the DFT code, whose builds are named with the runs below. The main method is r²SCAN+rVV10, on whose forces the structures were relaxed. The periodic cell has 216 sites and two walls, and is 24 Å long. It holds one random arrangement (number 2), with the guests spread evenly over the planes, and its lattice is the single domain's, relaxed in the host's shape. The wall's energy is the mean of four walls, from two cells in which the domains have changed places, so that the alloy's local preference for either domain cancels. One wall was then put at four places, 2.7 Å apart, which climbing elastic bands join, with the wall held flat, so that all the rows of atoms in one plane reverse together. A wall that moves row by row meets lower barriers. The learned potential PET-MAD proposed starts and steps. It relaxed 6 shaken copies of each single domain, 11 of each place of the wall and several starting paths for each band, and DFT tried the lowest. A copy of a single domain in which a row had reversed wasn't counted, though in a rich alloy one can be lower. The values in r²SCAN, PBEsol, LDA and HSE06 are single points on the main method's structures, stretched as each one's lattice of the pure host is, which tend to agree better than separate relaxations would. In a rich alloy the pure host's stretch leaves the other methods under stress. The DFT code's energies are on a shifted 2×2×1 k-mesh, at a cutoff of 540 eV (510 in HSE06). Its search for lower electronic states was on for each of those points, which were closed shells, without spin.", "numerical_checks": "One arrangement in a small cell is only a sample. Along one series of AlScN the wall's energy strayed from a smooth trend by up to about 20%. Barriers hold only for the cell that is named, since in AlN eight lone defects' effects on one changed by 100% of their mean size, on average, in a cell of twice the area.", "series": ["The 180° wall on (10-10), the zigzag inversion boundary IDB*, in AlN alloyed with Ga, in arrangement 2, changing the share of its Al that is replaced", "The 180° wall on (10-10), the zigzag inversion boundary IDB*, in AlN with about 17% of its Al replaced, in arrangement 2, changing the guests"], "lab_check": "No measured barrier or binding energy was found, nor any directly measured wall energy, so those are unchecked. The main method met five of six marks on walls' structure and gap, which were set beforehand. At GaN's (10-10) wall one domain's Ga layers lie 7.5 pm along c from the other's N layers, against a measured 8 ± 1 (7% less), and the wall expands by 4.7 pm, against 0 ± 4, which is the miss (1.7% of the planes' spacing; Labat et al., doi:10.1021/acsnano.5b03857). That plane is lower than (11-20), as is seen. The gap there is unchanged within 0.4%, where luminescence suggests a fall of 0.55% (arXiv:1607.04036). That met its mark only barely, so small changes of a gap shouldn't be trusted. In GaN with 31% Sc, the steps between facing columns are 2% larger for the metals, and 15% smaller for N, than those imaged in a film that its authors modelled at that share (arXiv:2312.08645).", "wall_energy_mJ_per_m2": {"r²SCAN+rVV10": 275, "r²SCAN": 261, "PBEsol": 268, "LDA": 283, "HSE06": 263}, "mean_barrier_of_the_three_steps_in_both_directions_mJ_per_m2": {"r²SCAN+rVV10": 562, "r²SCAN": 561, "PBEsol": 516, "LDA": 544, "HSE06": 557}, "agreement": "The methods agree on the sign of the wall's energy, and span 8% of the largest value. The methods agree on the sign of the mean barrier to one step of the wall, and span 8% of the largest value.", "frame": "The wall lies in the xy plane, with the domain A above it and B below, and a step moves it upwards, so that B grows. From the non-polar parent, A's cations are shifted against its anions towards +x, and B's towards −x, and at a 90° wall both towards +z as well. A row is a line of atoms along x.", "steps": [{"band": 1, "cations_in_the_rows_that_reverse": {"Ga": 2, "Al": 10}, "barrier_upwards_and_downwards_eV": {"r²SCAN+rVV10": [3.207, 3.208], "r²SCAN": [3.206, 3.208], "PBEsol": [2.966, 2.966], "LDA": [3.077, 3.076], "HSE06": [3.177, 3.18]}}, {"band": 2, "cations_in_the_rows_that_reverse": {"Al": 10, "Ga": 2}, "barrier_upwards_and_downwards_eV": {"r²SCAN+rVV10": [3.241, 3.258], "r²SCAN": [3.24, 3.255], "PBEsol": [2.996, 3.011], "LDA": [3.107, 3.118], "HSE06": [3.207, 3.218]}}, {"band": 3, "cations_in_the_rows_that_reverse": {"Ga": 2, "Al": 10}, "barrier_upwards_and_downwards_eV": {"r²SCAN+rVV10": [3.413, 3.391], "r²SCAN": [3.415, 3.394], "PBEsol": [3.144, 3.126], "LDA": [3.25, 3.24], "HSE06": [3.376, 3.36]}}], "in_r²SCAN+rVV10": {"lattice_Å": {"a": 3.115, "c": 5.012}, "shift_between_the_domains_as_a_share_of_the_pure_host's": 1.019, "wall's_area_in_the_cell_Å2": 93.7, "pure_host's_wall_energy_mJ_per_m2": 257, "bonds_and_charges": {"about": "An ion's neighbours are the counter-ions within 1.27 times the mean of its three shortest bonds.", "in_a_single_domain": {"Al": {"ions_by_number_of_neighbours": {"4": 90}, "shortest_mean_longest_bond_Å": [1.872, 1.89, 1.911], "least_and_most_Bader_charge": [2.5, 2.5]}, "N": {"least_and_most_Bader_charge": [-2.5, -2.08]}, "Ga": {"ions_by_number_of_neighbours": {"4": 18}, "shortest_mean_longest_bond_Å": [1.932, 1.942, 1.955], "least_and_most_Bader_charge": [1.65, 1.66]}}, "within_2.9_Å_of_the_walls": {"Al": {"ions_by_number_of_neighbours": {"4": 40}, "shortest_mean_longest_bond_Å": [1.858, 1.883, 1.928], "least_and_most_Bader_charge": [2.5, 2.51]}, "N": {"least_and_most_Bader_charge": [-2.51, -2.11]}, "Ga": {"ions_by_number_of_neighbours": {"4": 8}, "shortest_mean_longest_bond_Å": [1.917, 1.938, 1.997], "least_and_most_Bader_charge": [1.65, 1.68]}}}}, "gap_on_the_k-mesh,_which_misses_Γ,_in_a_single_domain_and_with_the_walls_eV": {"r²SCAN+rVV10": [5.13, 5.01], "HSE06": [5.94, 5.82]}, "structure_in_r²SCAN+rVV10": {"about": "The atoms within 2.9 Å of the plane where the domains were joined, in Å.", "cell": [[10.025, 0.0, 0.0], [0.0, 9.344, 0.0], [0.0, 1.556, 24.343]], "atoms": ["Ga -0.362 6.224 -1.811", "N 2.757 6.227 -1.811", "Al -0.349 -0.001 -1.810", "N 2.752 -0.003 -1.812", "Al -0.357 3.114 -1.802", "N 2.771 3.114 -1.768", "Al 4.654 6.234 -1.810", "N 7.721 6.229 -1.820", "Al 4.646 -0.009 -1.788", "N 7.791 -0.045 -1.834", "Al 4.653 3.113 -1.799", "N 7.786 3.154 -1.834", "Al 2.164 7.782 -0.944", "N 0.251 7.814 -0.931", "Al 2.158 1.554 -0.943", "N 0.231 1.558 -0.952", "Al 2.172 4.675 -0.926", "N 0.258 4.638 -0.919", "Al 7.164 7.780 -0.942", "N 5.241 7.780 -0.930", "Ga 7.193 1.555 -0.953", "N 5.201 1.555 -0.926", "Al 7.168 4.675 -0.943", "N 5.256 4.674 -0.972", "Al 0.330 7.779 0.946", "N 2.242 7.747 0.933", "Al 0.320 1.564 0.936", "N 2.230 1.589 0.932", "Al 0.333 4.669 0.960", "N 2.260 4.674 0.959", "Al 5.355 7.778 0.946", "N 7.274 7.779 0.941", "Al 5.350 1.562 0.948", "N 7.262 1.562 0.988", "Ga 5.325 4.672 0.963", "N 7.322 4.671 0.933", "Ga 2.856 9.342 1.806", "N -0.274 9.342 1.773", "Al 2.835 3.116 1.818", "N -0.263 3.112 1.826", "Al 2.841 6.225 1.823", "N -0.261 6.229 1.823", "Al 7.865 9.335 1.807", "N 4.789 9.339 1.779", "Al 7.872 3.119 1.820", "N 4.724 3.077 1.847", "Al 7.872 6.230 1.810", "N 4.730 6.268 1.853"]}, "run_times": ["r²SCAN+rVV10 relaxation of the unit cell, with starts or steps proposed by the learned potential PET-MAD, and its Berry phases (4 atoms): 26 s on 8 vCPUs (AMD EPYC).", "r²SCAN+rVV10 relaxations and elastic bands of a clean wall in the DFT code, with starts or steps proposed by the learned potential PET-MAD (36 atoms): 259 s on 8 vCPUs (AMD EPYC).", "r²SCAN+rVV10 single points, with a search for lower electronic states (36 atoms): 39 s on 8 vCPUs (AMD EPYC).", "r²SCAN+rVV10 relaxations of the alloy's two single domains, in the DFT code, with starts or steps proposed by the learned potential PET-MAD (216 atoms): 259 s on 16 vCPUs (Intel Xeon).", "r²SCAN+rVV10 relaxations of the alloy with the wall at one place, in the DFT code, with starts or steps proposed by the learned potential PET-MAD, 5 runs (216 atoms): 122 to 146 s each on 16 vCPUs (AMD EPYC).", "r²SCAN+rVV10 elastic bands of one step of the wall, in the DFT code, with starts or steps proposed by the learned potential PET-MAD, 3 runs (216 atoms): 766 to 1,097 s each on 16 vCPUs (AMD EPYC).", "r²SCAN+rVV10 single points, with a search for lower electronic states (216 atoms): 284 s on 16 vCPUs (AMD EPYC).", "r²SCAN relaxation of the unit cell, with starts or steps proposed by the learned potential PET-MAD, and its Berry phases (4 atoms): 22 s on 8 vCPUs (AMD EPYC).", "r²SCAN single points, with a search for lower electronic states (216 atoms): 291 s on 16 vCPUs (AMD EPYC).", "PBEsol relaxation of the unit cell, with starts or steps proposed by the learned potential PET-MAD, and its Berry phases (4 atoms): 20 s on 8 vCPUs (AMD EPYC).", "PBEsol single points, with a search for lower electronic states (216 atoms): 177 s on 16 vCPUs (AMD EPYC).", "LDA relaxation of the unit cell, with starts or steps proposed by the learned potential PET-MAD, and its Berry phases (4 atoms): 17 s on 8 vCPUs (AMD EPYC).", "LDA single points, with a search for lower electronic states (216 atoms): 161 s on 16 vCPUs (AMD EPYC).", "HSE06 relaxation of the unit cell, with starts or steps proposed by the learned potential PET-MAD (4 atoms): 19 s on 8 vCPUs (AMD EPYC).", "HSE06 single points, with a search for lower electronic states (216 atoms): 126 s on one H200."]}